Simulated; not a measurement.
{"formula": "Ca2Ni4AlP3", "space_group": "P-4m2", "property": "plasma frequency and Fermi velocity", "method": {"name": "r²SCAN", "program": "The DFT code and BoltzTraP2 26.3.1", "known_error": "In our tests on 28 metals, its plasma frequencies missed the measured ones by 13% in the median and were mostly too high, most of all in the magnets Fe and FeSn, at 1.7 and 2.6 times the measured."}, "notes": ["BoltzTraP2 interpolated the bands from 355 irreducible k-points. The sums over the Fermi surface are at 300 K, without spin–orbit coupling. The plasma frequency is Drude's, unscreened. All electrons are taken to have one mean free path λ, which isn't calculated. Correlations that make electrons heavier are left out."], "values": {"plasma_frequency_eV": 4.35, "rms_fermi_velocity_1e5_m_per_s": 4.34, "resistivity_times_mean_free_path_1e-16_ohm_m2": 11.8, "lowest_plasma_frequency_eV": 4.0, "highest_plasma_frequency_eV": 4.52, "resistivity_times_mean_free_path_along_best_axis_1e-16_ohm_m2": 10.5, "resistivity_times_mean_free_path_along_worst_axis_1e-16_ohm_m2": 15.5}, "structure": {"cell": {"a": 3.869, "c": 9.671}, "sites": [["Ca", "2g", 0, 0.5, 0.242], ["Ni", "1a", 0, 0, 0], ["Ni", "1b", 0.5, 0.5, 0], ["Ni", "2g", 0, 0.5, 0.6372], ["Al", "1c", 0.5, 0.5, 0.5], ["P", "1d", 0, 0, 0.5], ["P", "2g", 0, 0.5, 0.8714]], "relaxed_in": "r²SCAN", "starting_structure": "a calculated one from the Alexandria database"}, "ground_state": {"method": "r²SCAN", "program": "dft", "energy_above_hull_meV_per_atom": 72, "magnetic_order": "none"}, "notes_on_the_results": {"notes": ["The plasma frequency is 4.52 eV in the ab plane and 4.00 along c, with a root mean square of 4.35. On their own k-mesh, these sums have 0.56 states per eV and atom at the Fermi level.", "The resistivity times λ is 10.5 × 10⁻¹⁶ Ω m² in the ab plane and 15.5 along c, with a harmonic mean of 11.8."]}, "run_times": {"this_property": ["r²SCAN single point with band energies (10 atoms, 294 k-points, bands at 60 k-points): 25 s on 4 vCPUs (AMD EPYC).", "r²SCAN single point with band energies, 4 runs (10 atoms, 294 k-points): from 12 s (bands at 147 k-points) to 24 s (bands at 320 k-points) on 16 vCPUs (AMD EPYC), summing to 74 s.", "BoltzTraP2, band interpolation and Boltzmann transport, 3 runs (10 atoms, 6 bands): from 4 s (147 irreducible k-points) to 5 s (355 irreducible k-points) on 4 vCPUs (AMD EPYC), summing to 14 s.", "Together these used 22 vCPU-minutes."]}}